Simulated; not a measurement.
{"formula": "FePaTcO6", "space_group": "P-31c", "property": "refractive index and optical absorption", "method": {"name": "r²SCAN+U by independent particles, moved to HSE06's gap, without excitons, local fields, phonons or spin–orbit coupling", "program": "dft", "known_error": "We have no test on magnets, and in our tests on 54 other crystals with direct gaps over 1.2 eV, it missed the refractive index measured below the gap by 3% on average."}, "notes": ["In a magnet one shift for all transitions is crude, and those within an ion's own shell, which colour many such crystals, are missing. With Pa, spin–orbit coupling could lower the edge by anything from almost nothing to about 1.2 eV, and no value from this spectrum is corrected for that. If p, d or f levels of Pa form a band edge, spin–orbit coupling mixes them, which can brighten a weak or forbidden transition, though not one that parity forbids. r²SCAN+U misplaces the f levels of Pa, so the transitions from or to them are unreliable.", "Spin–orbit coupling, which is left out, may change the gap and this spectrum.", "The onsets share the error of HSE06's gap. In our tests on 44 magnetic insulators of 3d metals, HSE06 missed the measured gap, mostly an edge of absorption, by 0.7 eV on average, and was usually too wide.", "Coordinates of k are in the reciprocal axes of the conventional cell.", "The remaining notes are on the crystal's structure and ground state.", "Few compounds of Pa have been made, so a missing competing phase is likelier than usual.", "r²SCAN+U can choose the wrong magnetic order, or give one to a crystal that really has none."], "caution": "Some of these results are doubtful; see the notes after them.", "structure": {"cell": {"a": 5.349, "c": 8.702}, "sites": [["Fe", "2b", 0, 0, 0], ["Pa", "2c", "1/3", "2/3", 0.25], ["Tc", "2d", "2/3", "1/3", 0.25], ["O", "12i", 0.0251, 0.3419, 0.6261]], "relaxed_in": "r²SCAN+U (U = 2.5 eV on Fe)", "starting_structure": "a calculated one from the Alexandria database"}, "values": {"refractive_index_at_long_wavelengths": 2.52, "electronic_permittivity": 6.37, "refractive_index_at_589_nm": 2.82, "refractive_index_at_589_nm_by_polarisation": {"across c": 2.88, "along c": 2.68}, "birefringence_at_long_wavelengths": 0.217, "birefringence_at_589_nm": 0.199, "abbe_number": null, "onset_of_direct_absorption_at_1_per_μm_eV": 2.42, "onset_above_band_gap_eV": 0.07, "onset_of_direct_absorption_at_10_per_μm_eV": 2.56, "direct_absorption_at_589_nm_per_μm": 0, "efficiency_of_an_ideal_solar_cell_0.5_μm_thick_by_direct_absorption_percent": 13.5}, "ground_state": {"method": "r²SCAN+U", "program": "dft", "energy_above_hull_meV_per_atom": 151, "magnetic_order": "ferrimagnetic"}, "notes_on_the_results": {"notes": ["Every transition is moved up by 0.98 eV, which makes the least direct gap 2.40 eV, as in HSE06. The band gap in HSE06 is 2.35 eV, and without phonons nothing is absorbed between the two.", "The transition across r²SCAN+U's least direct gap, at a point near k = (0.55, −0.27, 0.26), is weak: its Kane energy 2|p|²/m is 0.04 eV, as a mean over polarisations (0.01 across c and 0.09 along c). The first transition at that point whose mean Kane energy is 1 eV or more lies 2.45 eV higher.", "The polarisations' onsets lie close together: their spread, from where one reaches 1 per μm to where all do, is 0.08 eV.", "Up to 9 eV, the mean ε₂, smoothed by 0.1 eV, has peaks of 4.6 at 2.7 eV, 6.7 at 5.0 eV and 5.3 at 7.6 eV.", "The mean index rises by 0.6783 from 656 to 486 nm, for an Abbe number of 2.7, which doesn't count, since the crystal absorbs at or near those wavelengths.", "Sunlight (AM1.5G) offers 8.2 mA/cm² above the band gap of 2.35 eV, of which a film 500 nm thick on a mirror, with no reflection at its front, absorbs 7.2 by direct transitions. With only the radiative loss of a perfect absorber with that gap, a film's efficiency would be 13.5%.", "HSE06 can hold up moments and open a false gap in a compound of a 4d or 5d metal that is really a metal, as many ruthenates and molybdates are.", "The remaining notes are on the crystal's structure and ground state.", "The crystal has moments on Tc, which has no U, and in our tests on such compounds the gap in r²SCAN+U was typically a third of HSE06's."]}, "run_times": {"this_property": ["HSE06 single point with band energies (18 atoms, 48 k-points, bands at 4 k-points, spin-polarised): 1.9 min on 16 vCPUs (AMD EPYC).", "r²SCAN+U single point with independent-particle optics, 2 runs (18 atoms, 245 k-points, spin-polarised): 18 s (1 k-point for the optics, 67 empty bands) and 12 min (94 empty bands, k·p interpolation between the k-points) on 16 vCPUs.", "Together these used 3.8 vCPU-hours."]}}